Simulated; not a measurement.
{"film": "amorphous InGaZnO₄ of low density (4.75 g/cm³)", "defect": "none", "method": "Plane-wave PAW DFT in VASP 6.6.1, with the potentials In_d, Ga_d_GW, Zn, O and H, at 450 eV, in a periodic amorphous cell of about 72 metal atoms, made self-consistent at the one k-point (¼, ¼, ¼). Each run begins with a rough one in PBEsol, which in a charged cell gives a BRMIX warning, as it starts from neutral atoms. Every run is a single point at a structure that r²SCAN relaxed in our DFT code, in a cell that a learned potential had quenched. r²SCAN and LAK are meta-GGAs, and HSE06 is a screened hybrid. A quadrupole coupling, as NMR sees it, is C_Q = eQV_zz/h, where V_zz is the largest principal value in size of the electric field gradient at the nucleus, with the atoms at rest and no spin. η is that tensor's asymmetry, from 0 to 1, and near 1 the sign of C_Q means little. Q is 2.85783 for ²H, −25.58 for ¹⁷O, 772 for ¹¹⁵In, 107 for ⁷¹Ga and 122 for ⁶⁷Zn, in mb (Pyykkö, Mol. Phys. 116, 1328, 2018), the last good to 8%. The cores are frozen, so their polarisation is left out. Semicore r²SCAN frees the s and p shells under the metals' d shells, with their _sv_GW potentials at 520 eV. In, Ga and Zn count as bonded to O within 2.65, 2.35 and 2.5 Å, and to H within 2.45, 2.2 and 2.25, and H to O within 1.3.", "film's_making": "The film is modelled by 8 cubic, periodic and stoichiometric cells of 168 atoms, with no surface and no hydrogen of their own. A learned potential cooled each from a melt, at 10 K/ps from 1,900 to 700 K, in a swollen box that it then released, which left it less dense, with wider voids. r²SCAN relaxed the cells to zero pressure, though a cube keeps a shear stress of about 1 GPa, and aged them: it put a vacancy (neutral, and +2) or a proton at each O, or a hydride beside each metal atom, relaxed, undid that and relaxed again, and kept any form that was over 0.04 eV lower with no O–O or metal–metal bond. A wider search can still find lower ones. A sputtered or ALD film isn't made so, and its structure may differ.", "known_errors": "Against PySCF's r²SCAN with all electrons in 11 small molecules, the gradients at In, Ga and Zn were on average 10 to 12% too small with the usual potentials, and 2 to 4% with semicore ones, which free the next s and p shells. With either they were about 4% too small at O, and 3% too large at H. In four cells of amorphous InGaZnO₄, semicore potentials raised In's by 10%, Ga's by 9% and Zn's by 4%. No value here is corrected for that. In five defects' cells with the usual potentials, a cutoff of 600 eV or four k-points moved an element's in r²SCAN by under 1% on average. No larger cell was tried, and no second code has repeated a film.", "lab_check": "Against seven measured couplings of Zn, Ga and O in crystalline oxides and hydroxides, r²SCAN's median miss was 20%, which misses our bar of 15%, LAK's 20% and HSE06's 18%. r²SCAN's were 20 to 26% too small at three Ga, 43% at the one Zn, and up to 17% too large at three O. With semicore potentials, which we tried afterwards, its median miss was 18%. We found none at In or H, or in a film.", "series": "Quadrupole couplings: perfect cells of amorphous InGaZnO₄ of low density (4.75 g/cm³)", "cell": {"name": "cell 7", "atoms": "In24 Ga24 Zn24 O96", "side_Å": 13.74, "film's_density_g/cm³": 4.75}, "¹¹⁵In": {"columns": "the atom (and its neighbours), its shortest and longest bonds in Å, C_Q in MHz in r²SCAN, LAK, HSE06 and semicore r²SCAN, and η in r²SCAN", "rows": ["0 (6 O) 2.07 2.57 237 236 248 248 0.71", "1 (6 O) 2.08 2.31 144 143 151 152 0.77", "2 (5 O) 2.08 2.26 216 212 230 244 0.73", "3 (5 O) 2.07 2.25 -266 -264 -285 -283 0.26", "4 (5 O) 2.04 2.29 162 161 169 173 0.95", "5 (5 O) 2.05 2.60 -138 -138 -149 -155 0.29", "6 (6 O) 2.15 2.32 -151 -149 -159 -173 0.34", "7 (5 O) 2.02 2.22 -212 -209 -225 -222 0.38", "8 (5 O) 2.05 2.42 427 420 451 477 0.39", "9 (5 O) 2.03 2.31 -408 -404 -434 -436 0.16", "10 (4 O) 1.99 2.14 -351 -345 -375 -389 0.61", "11 (5 O) 2.02 2.40 217 216 228 234 0.53", "12 (5 O) 2.12 2.24 -147 -145 -156 -169 0.33", "13 (5 O) 2.00 2.31 283 280 296 308 0.82", "14 (6 O) 2.09 2.39 -223 -224 -238 -243 0.83", "15 (4 O) 2.02 2.09 364 358 387 402 0.10", "16 (6 O) 2.03 2.28 -165 -166 -178 -181 0.68", "17 (5 O) 2.05 2.39 -162 -160 -171 -175 0.29", "18 (5 O) 2.08 2.25 217 214 229 246 0.73", "19 (5 O) 2.08 2.13 134 131 140 139 0.78", "20 (5 O) 2.10 2.15 273 267 288 308 0.23", "21 (5 O) 2.03 2.20 163 159 173 173 0.57", "22 (5 O) 2.07 2.24 -102 -100 -108 -115 0.82", "23 (5 O) 2.05 2.20 363 357 383 392 0.17"], "mean_size_of_C_Q_MHz": {"all": {"r²SCAN": 230, "LAK": 227, "HSE06": 244, "semicore r²SCAN": 252}, "the 17 with 5 O": {"r²SCAN": 229, "LAK": 226, "HSE06": 242, "semicore r²SCAN": 250}, "the 5 with 6 O": {"r²SCAN": 184, "LAK": 183, "HSE06": 195, "semicore r²SCAN": 199}}}, "⁷¹Ga": {"columns": "the atom (and its neighbours), its shortest and longest bonds in Å, C_Q in MHz in r²SCAN, LAK, HSE06 and semicore r²SCAN, and η in r²SCAN", "rows": ["24 (4 O) 1.82 1.89 13.0 12.9 13.4 14.2 0.92", "25 (4 O) 1.82 1.86 -9.9 -10.0 -10.7 -11.1 0.93", "26 (4 O) 1.82 1.88 14.0 13.9 14.3 14.6 0.54", "27 (4 O) 1.78 1.91 20.2 20.2 21.0 22.0 0.99", "28 (4 O) 1.83 1.86 9.3 9.4 9.6 9.8 0.18", "29 (4 O) 1.81 1.97 48.0 47.9 49.8 52.7 0.67", "30 (4 O) 1.81 1.92 -20.2 -20.1 -21.1 -21.6 0.34", "31 (4 O) 1.81 1.87 -12.4 -12.3 -12.8 -13.6 0.51", "32 (5 O) 1.83 2.25 -18.5 -18.6 -19.3 -20.3 0.15", "33 (4 O) 1.82 1.88 -10.6 -10.6 -11.0 -11.3 0.55", "34 (4 O) 1.80 1.92 17.1 17.2 17.9 18.7 0.89", "35 (5 O) 1.84 2.08 14.5 14.8 15.1 15.2 0.63", "36 (5 O) 1.83 2.21 -27.1 -27.4 -28.0 -29.2 0.81", "37 (4 O) 1.77 1.88 -22.4 -22.5 -23.7 -24.6 0.87", "38 (4 O) 1.79 1.86 -9.2 -9.1 -9.4 -9.4 0.43", "39 (4 O) 1.81 1.89 -17.0 -17.0 -17.7 -18.4 0.41", "40 (5 O) 1.83 2.15 10.6 10.8 11.0 11.0 0.55", "41 (5 O) 1.85 2.06 8.0 8.3 8.4 8.7 0.52", "42 (4 O) 1.81 1.89 17.1 17.3 17.6 18.6 0.97", "43 (5 O) 1.86 2.17 14.1 14.2 14.4 15.6 0.69", "44 (4 O) 1.83 1.90 -18.2 -18.3 -19.0 -19.9 0.89", "45 (4 O) 1.83 1.87 12.4 12.4 13.1 12.9 0.53", "46 (4 O) 1.81 1.90 26.7 26.6 27.7 29.3 0.40", "47 (4 O) 1.83 1.91 18.0 18.0 18.7 19.6 0.67"], "mean_size_of_C_Q_MHz": {"all": {"r²SCAN": 17.0, "LAK": 17.1, "HSE06": 17.7, "semicore r²SCAN": 18.4}, "the 18 with 4 O": {"r²SCAN": 17.5, "LAK": 17.5, "HSE06": 18.2, "semicore r²SCAN": 19.0}, "the 6 with 5 O": {"r²SCAN": 15.5, "LAK": 15.7, "HSE06": 16.1, "semicore r²SCAN": 16.7}}}, "⁶⁷Zn": {"columns": "the atom (and its neighbours), its shortest and longest bonds in Å, C_Q in MHz in r²SCAN, LAK, HSE06 and semicore r²SCAN, and η in r²SCAN", "rows": ["48 (4 O) 1.91 2.03 30.7 31.3 31.1 31.6 0.35", "49 (4 O) 1.91 2.11 21.0 21.5 21.6 21.6 0.76", "50 (4 O) 1.85 2.03 -28.5 -28.7 -30.3 -30.3 0.58", "51 (4 O) 1.91 2.18 26.1 26.4 26.7 27.1 0.60", "52 (4 O) 1.91 2.01 15.7 16.0 16.3 16.9 0.22", "53 (4 O) 1.91 2.07 -21.4 -21.6 -22.6 -20.3 0.68", "54 (4 O) 1.88 2.08 -25.3 -25.4 -26.8 -26.2 0.26", "55 (4 O) 1.90 2.05 23.0 23.4 23.7 24.3 0.81", "56 (4 O) 1.92 2.07 44.5 45.4 44.9 46.4 0.31", "57 (4 O) 1.92 2.04 -15.7 -16.0 -16.5 -16.6 0.82", "58 (4 O) 1.89 2.08 23.9 24.5 24.7 24.7 0.70", "59 (4 O) 1.91 2.09 24.2 24.7 24.8 24.9 0.94", "60 (3 O) 1.84 2.00 50.1 50.9 50.8 52.3 0.63", "61 (4 O) 1.94 2.04 16.0 16.2 16.2 16.5 0.82", "62 (3 O) 1.84 1.96 52.2 52.6 53.3 54.4 0.63", "63 (4 O) 1.92 2.15 26.9 27.4 27.5 27.4 0.85", "64 (4 O) 1.89 2.09 24.3 24.6 24.8 25.4 0.70", "65 (4 O) 1.94 2.01 -14.0 14.2 -14.4 -14.0 1.00", "66 (4 O) 1.96 2.04 -13.3 -13.5 -13.8 -13.1 0.80", "67 (4 O) 1.89 2.07 24.4 25.0 24.9 24.3 0.55", "68 (4 O) 1.87 2.42 47.6 48.5 48.1 50.5 0.50", "69 (4 O) 1.98 2.10 13.4 13.7 13.8 13.7 0.68", "70 (3 O) 1.80 2.14 -51.5 -50.9 -55.2 -54.4 0.66", "71 (4 O) 1.99 2.13 -15.3 -15.6 -15.8 -15.9 0.90"], "mean_size_of_C_Q_MHz": {"all": {"r²SCAN": 27.0, "LAK": 27.4, "HSE06": 27.9, "semicore r²SCAN": 28.0}, "the 3 with 3 O": {"r²SCAN": 51.3, "LAK": 51.4, "HSE06": 53.1, "semicore r²SCAN": 53.7}, "the 21 with 4 O": {"r²SCAN": 23.6, "LAK": 24.0, "HSE06": 24.2, "semicore r²SCAN": 24.4}}}, "¹⁷O": {"columns": "the atom (and its neighbours), its shortest and longest bonds in Å, C_Q in MHz in r²SCAN, LAK, HSE06 and semicore r²SCAN, and η in r²SCAN", "rows": ["72 (InGa2) 1.83 2.22 3.81 3.44 4.03 3.82 0.63", "73 (InGa2Zn) 1.83 2.35 -3.76 -3.57 -3.92 -3.78 0.27", "74 (Ga3Zn) 1.81 2.21 -2.98 -2.84 -3.10 -2.99 0.88", "75 (In2Ga) 1.85 2.16 5.29 4.95 5.50 5.29 0.32", "76 (InGaZn2) 1.92 2.14 -2.17 -2.16 -2.26 -2.19 0.67", "77 (In2Ga) 1.83 2.22 3.06 -2.87 3.31 -3.09 0.99", "78 (Ga2Zn2) 1.89 2.08 -2.97 -2.88 -3.09 -2.98 0.50", "79 (In2Zn) 1.87 2.10 4.69 4.17 4.95 4.70 0.83", "80 (In2GaZn) 1.88 2.28 2.64 2.44 2.80 2.64 0.30", "81 (InGaZn2) 1.82 2.40 2.80 2.53 2.95 2.79 0.87", "82 (Ga2Zn) 1.78 1.98 -4.54 -4.27 -4.76 -4.57 0.94", "83 (In2GaZn) 1.94 2.27 2.55 2.52 2.54 2.53 0.94", "84 (InZn2) 1.89 2.07 -3.12 -2.84 -3.30 -3.12 0.93", "85 (InGaZn) 1.81 2.15 5.07 4.62 5.29 5.07 0.16", "86 (Ga2Zn) 1.83 1.91 4.80 4.35 5.00 4.80 0.27", "87 (Ga3) 1.84 1.92 5.65 5.22 5.84 5.67 0.36", "88 (InGaZn2) 1.83 2.42 -3.24 -3.04 -3.33 -3.25 0.38", "89 (In2Zn) 1.91 2.10 4.74 4.41 4.90 4.72 0.27", "90 (InGa2) 1.79 2.08 4.51 4.10 4.76 4.52 0.28", "91 (In2Ga) 1.82 2.24 -5.32 -4.97 -5.53 -5.30 0.90", "92 (InGaZn) 1.84 2.08 5.55 5.10 5.72 5.55 0.73", "93 (Zn3) 1.85 1.91 4.15 3.85 4.27 4.16 0.54", "94 (In2GaZn) 1.90 2.32 -2.34 -2.25 -2.35 -2.33 0.47", "95 (Ga2Zn) 1.86 1.94 5.81 5.39 5.97 5.79 0.84", "96 (InGaZn) 1.82 2.03 6.25 5.79 6.41 6.22 0.37", "97 (In2GaZn) 1.88 2.25 -2.05 -1.96 -2.10 -2.05 0.63", "98 (InGaZn) 1.84 2.00 5.07 4.70 5.29 5.07 0.67", "99 (GaZn2) 1.82 1.95 4.72 4.46 4.82 4.74 0.44", "100 (GaZn2) 1.83 2.04 4.53 4.22 4.66 4.53 0.63", "101 (InGaZn2) 1.89 2.29 1.69 1.57 1.77 1.68 0.97", "102 (GaZn2) 1.81 1.91 5.59 5.17 5.76 5.60 0.27", "103 (In2Zn) 1.99 2.09 4.74 4.17 4.98 4.72 0.81", "104 (InGa2) 1.84 2.09 4.35 4.02 4.54 4.35 0.13", "105 (InGaZn) 1.87 2.10 4.96 4.60 5.12 4.97 0.17", "106 (InGa2) 1.85 2.23 4.97 4.71 5.12 4.99 0.57", "107 (In2Ga) 1.88 2.11 5.33 4.91 5.58 5.31 0.30", "108 (Ga2Zn) 1.86 1.99 4.98 4.66 5.16 4.98 0.39", "109 (In2Zn) 1.82 2.12 2.72 -2.63 2.87 2.73 0.99", "110 (In2GaZn) 1.91 2.60 5.08 4.82 5.20 5.05 0.17", "111 (In2Ga) 1.81 2.15 -4.08 -3.72 -4.27 -4.09 0.72", "112 (In3) 2.08 2.12 4.82 4.19 5.15 4.80 0.50", "113 (InZn2) 1.80 2.12 4.99 -4.64 5.23 5.01 1.00", "114 (In2Zn) 1.89 2.07 5.28 4.70 5.57 5.26 0.84", "115 (InGaZn2) 1.93 2.17 2.63 2.59 2.70 2.63 0.59", "116 (Ga3) 1.87 1.96 5.14 4.87 5.30 5.15 0.14", "117 (In3Zn) 2.04 2.23 2.61 2.32 2.79 2.59 0.81", "118 (InGaZn) 1.80 2.13 -4.92 -4.50 -5.10 -4.93 0.84", "119 (InGaZn) 1.87 2.20 -2.90 -2.75 -3.05 -2.92 0.78", "120 (GaZn2) 1.77 1.96 -4.43 -4.09 -4.61 -4.43 0.82", "121 (InGaZn) 1.82 2.13 5.14 4.77 5.35 5.15 0.35", "122 (InGaZn) 1.83 2.09 5.15 4.80 5.34 5.16 0.64", "123 (In2Ga) 1.84 2.20 4.88 4.51 5.06 4.88 0.36", "124 (In3Ga) 1.97 2.31 2.15 2.01 2.24 2.13 0.84", "125 (InGa2) 1.81 2.13 4.77 4.36 4.96 4.78 0.62", "126 (In2Zn2) 2.01 2.57 -3.08 -2.89 -3.27 -3.07 0.76", "127 (In2Zn2) 2.02 2.20 2.14 1.88 2.21 2.14 0.44", "128 (InZn3) 1.98 2.15 -2.95 -2.73 -3.15 -2.94 0.95", "129 (In2Zn) 1.94 2.10 4.22 3.86 4.40 4.23 0.74", "130 (In2Ga) 1.82 2.16 4.91 4.49 5.16 4.91 0.67", "131 (InGa2) 1.83 2.11 5.80 5.44 6.01 5.81 0.20", "132 (InGaZn) 1.84 2.09 4.84 4.59 4.96 4.84 0.56", "133 (Ga2Zn) 1.82 2.00 -4.40 -4.09 -4.59 -4.42 0.92", "134 (In2Ga) 1.84 2.14 4.90 4.37 5.21 4.90 0.15", "135 (In2Zn) 1.90 2.09 4.85 4.51 5.04 4.84 0.04", "136 (In2Ga2) 1.88 2.39 3.58 3.37 3.76 3.59 0.05", "137 (In2Zn2) 1.99 2.18 2.64 2.56 2.69 2.63 0.71", "138 (Ga2Zn) 1.81 1.97 4.70 4.27 4.91 4.71 0.55", "139 (In2GaZn) 1.93 2.26 2.29 2.08 2.45 2.29 0.67", "140 (In2Ga) 1.82 2.14 4.36 4.07 4.50 4.35 0.85", "141 (InGaZn) 1.83 2.17 3.62 3.47 3.74 3.61 0.84", "142 (InGaZn) 1.85 2.07 -4.69 -4.27 -4.94 -4.69 0.61", "143 (Ga3) 1.88 2.04 5.71 5.30 5.94 5.73 0.16", "144 (In2Zn2) 1.91 2.18 -3.58 -3.47 -3.70 -3.56 0.54", "145 (InGaZn) 1.91 2.05 5.14 4.67 5.38 5.14 0.22", "146 (In2Zn) 1.92 2.13 -5.12 -4.68 -5.34 -5.08 0.89", "147 (InGaZn) 1.89 2.04 -3.84 -3.44 -4.11 -3.84 0.97", "148 (InGaZn) 1.83 2.06 5.40 4.99 5.57 5.40 0.94", "149 (InGaZn) 1.86 2.02 5.11 4.46 5.36 5.07 0.88", "150 (InGaZn) 1.83 2.09 4.09 3.64 4.32 4.09 0.75", "151 (InGa3) 1.90 2.42 3.35 3.19 3.43 3.35 0.32", "152 (InZn2) 1.89 2.03 5.52 5.13 5.73 5.51 0.41", "153 (In2Zn) 1.99 2.08 4.83 4.35 5.06 4.83 0.56", "154 (In2Ga) 1.86 2.05 5.59 5.01 5.87 5.58 0.13", "155 (Ga2Zn) 1.83 1.94 5.70 5.32 5.86 5.70 0.13", "156 (In3Ga) 2.03 2.31 -3.37 -3.18 -3.51 -3.37 0.47", "157 (In3Zn) 2.04 2.31 4.49 4.13 4.75 4.49 0.46", "158 (InGa2Zn) 1.91 2.25 -3.42 -3.24 -3.56 -3.42 0.73", "159 (In2GaZn) 1.87 2.39 4.32 4.04 4.50 4.32 0.50", "160 (In2Ga) 1.82 2.18 4.39 3.94 4.64 4.38 0.36", "161 (In2Zn2) 1.99 2.24 -1.39 1.28 -1.60 -1.40 0.97", "162 (In2Zn2) 1.96 2.24 1.90 1.64 2.11 1.90 0.83", "163 (Ga2Zn) 1.87 1.99 4.76 4.42 4.90 4.76 0.15", "164 (InGaZn2) 1.84 2.21 -3.06 -2.91 -3.24 -3.07 0.85", "165 (In2Ga) 1.86 2.14 4.59 4.30 4.83 4.60 0.45", "166 (InGa2) 1.87 2.29 5.33 4.98 5.53 5.35 0.55", "167 (InGaZn) 1.86 2.05 4.07 3.66 4.29 4.07 0.73"], "mean_size_of_C_Q_MHz": {"all": {"r²SCAN": 4.19, "LAK": 3.88, "HSE06": 4.37, "semicore r²SCAN": 4.19}, "the 66 with 3 metals": {"r²SCAN": 4.78, "LAK": 4.4, "HSE06": 4.98, "semicore r²SCAN": 4.78}, "the 30 with 4 metals": {"r²SCAN": 2.91, "LAK": 2.74, "HSE06": 3.04, "semicore r²SCAN": 2.9}}}, "run_times": ["r²SCAN ground state, with core levels and field gradients, in VASP (168 atoms): 931 s on 16 vCPUs (AMD EPYC).", "LAK ground state, with core levels and field gradients, in VASP (168 atoms): 1,372 s on 16 vCPUs (AMD EPYC).", "HSE06 ground state, with core levels and field gradients, in VASP (168 atoms): 3,344 s on 16 vCPUs (AMD EPYC).", "semicore r²SCAN ground state, with core levels and field gradients, in VASP (168 atoms): 3,195 s on 16 vCPUs (AMD EPYC)."]}